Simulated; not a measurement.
{"formula": "NbVSn", "space_group": "I4mm", "property": "optical response and colour of a metal", "method": {"name": "r²SCAN", "program": "dft", "known_error": "In our tests on 21 metals, its reflectance near 633 nm missed the measured one by 4 percentage points in the median, but by 19 to 28 in copper, TiN and AuAl₂, and in an earlier test by 38 in VN."}, "notes": ["The spectrum is that of independent particles, without local fields or spin–orbit coupling. The free electrons' damping isn't calculated, but taken as 0.1 eV. The transitions between bands are smeared by 0.1 eV, and their lifetimes, which would smooth peaks and dips, are left out.", "A reflectance is a flat surface's at normal incidence, and the colour is that of its mirror reflection in daylight. They and ε are means over polarisations. The film is free-standing and has that mean ε, and the sunlight is AM1.5G. The sphere is far smaller than the wavelength, and a value for a range is a mean over photon energy.", "These are the figures of the magnetic order that is given, and can change much with that order. The plasma energy and colour can be far off if the moments are false.", "The lowest plasmon is taken as the first energy at which ε₁ rises through zero with an ε₂ under 2, or under 5 if that zero is sharp. The strongest peak of energy loss can lie far higher. Over 8 eV ε₁ often grazes zero, so the plasmon can be many eV wide, and another zero could have counted. Its energy hasn't been tested against measurement."], "caution": "The crystal's structure or ground state is in some doubt; see the notes after the results.", "structure": {"cell": {"a": 3.417, "c": 9.026}, "sites": [["Nb", "2a", 0, 0, 0], ["V", "2a", 0, 0, 0.3567], ["Sn", "2a", 0, 0, 0.6828]], "relaxed_in": "r²SCAN", "starting_structure": "a calculated one from the Alexandria database"}, "values": {"unscreened_plasma_energy_of_free_electrons_eV": 3.24, "polarisation_of_plasmon_and_onset": "none, as they are those of the mean ε", "lowest_plasmon_eV": 18.12, "interband_onset_eV": null, "reflectance_percent": {"450 nm": 53, "550 nm": 55, "633 nm": 55, "650 nm": 56}, "permittivity_at_633_nm": {"ε1": 7.7, "ε2": 27}, "interband_ε2": {"0.5 eV": 28, "0.75 eV": 38, "1 eV": 32, "1.25 eV": 29, "1.5 eV": 31, "2 eV": 27, "3 eV": 21, "5 eV": 12}, "colour_CIELAB": {"L*": 79, "a*": -1, "b*": 2, "C*": 2}, "sunlight_absorbed_by_an_opaque_piece_percent": 44, "daylight_through_a_10_nm_film_percent": 17, "width_of_hyperbolic_range_eV": 0.0, "absorption_of_a_small_sphere_in_water_um2_per_um3": {"400 to 700 nm": 10, "700 to 1350 nm": 3.5}, "mean_interband_ε2_from_800_to_2500_nm": 33}, "ground_state": {"method": "r²SCAN", "program": "dft", "energy_above_hull_meV_per_atom": 87, "magnetic_order": "ferromagnetic", "kind_of_order_is_decided_in_this_method": false}, "notes_on_the_results": {"notes": ["The free electrons' plasma energy is 3.24 eV (3.2 across c and 3.3 along c). The mean ε₁ first rises through zero at 0.40 eV, but with an ε₂ of 34 that is too damped to count as a plasmon. The lowest zero that is sharp, or has little loss, is the plasmon at 18.12 eV.", "Up to 8 eV, the mean ε₂ of the transitions between bands has a local peak of 39 at 0.7 eV. It is already over 1 at 0.3 eV, the lowest energy that is looked at, so no onset is given. A clear window, in which it stays under 1 just above the plasmon, is looked for only where the plasmon lies under 5 eV.", "At 633 nm, depending on the polarisation, it reflects 57% across c and 53% along c, a contrast of 4 points.", "The absorption of a small sphere of it in water has no strong, clear peak between 0.5 and 5 eV, but rises to 45 μm² per μm³ by 5 eV. The sphere's plasmon needs ε₁ near −3.5 and a small ε₂.", "From 3.04 eV to 3.74 eV, ε₁ is negative for one polarisation and positive for another, and that is the widest of several such stretches. But to count as hyperbolic it has to be larger in size than ε₂ in both, and no such range is 0.05 eV wide. Within that stretch it comes nearest at 3.15 eV, where ε is −2.3 + 20i across c and 2.5 + 22i along c.", "The remaining notes are on the crystal's structure and ground state.", "The magnetic order is undecided, since the lowest states are too close to rank with confidence. DFT often gives a metal weak moments that the real one lacks, so this one's may not be real."]}, "run_times": {"this_property": ["r²SCAN single point with independent-particle optics (3 atoms, 4,000 k-points, 48 bands, k·p interpolation between the k-points, spin-polarised): 2.2 min on 4 vCPUs (AMD EPYC)."]}}